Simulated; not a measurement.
{"material": "SrHf₀.₇₅Sn₀.₂₅O₃/SrZr₀.₇₅Sn₀.₂₅O₃ on SrHf₀.₇₅Sn₀.₂₅O₃(001)", "family": "junctions of perovskite oxides", "design": {"substrate": "SrHf0.75Sn0.25O3", "face": "001", "first": "SrHf0.75Sn0.25O3", "second": "SrZr0.75Sn0.25O3"}, "junction": "SrHf₀.₇₅Sn₀.₂₅O₃/SrZr₀.₇₅Sn₀.₂₅O₃ on SrHf₀.₇₅Sn₀.₂₅O₃(001)", "structure": "perovskite", "substrate": "SrHf₀.₇₅Sn₀.₂₅O₃", "face": "(001)", "method": {"program": "dft", "version": "0.2.0 for most permittivities and relaxations of superlattices", "settings": "PAW at 520 eV. Each layer is relaxed in r²SCAN as a strained bulk crystal. Its band edges are those of a dielectric-dependent hybrid, which is PBE0 with its share of exact exchange set once to the inverse of the layer's electronic permittivity in r²SCAN. r²SCAN adds the shifts from a finer k-mesh and from spin–orbit coupling. The potentials at the atoms of an r²SCAN superlattice line up the two layers, whose middles are held while the interfaces relax, and the barriers are the mean of its two interfaces'."}, "check_against_measurements": {"summary": "The barrier for holes was compared with five measured junctions (Schafranek et al., 2011; Treske et al., 2015; Baniecki et al., 2017; Kim et al., 2019; Hoffmann et al., 2026), which are too few for a verdict. Two of the five are photoemission values that their authors think 0.3 and 0.4 eV too small, and two more junctions were left out since laboratories disagree. Its mean error was 0.58 eV in a value, more than the measured values' mean size of 0.34 eV, and 0.43 eV in a change between two junctions, which beats predicting no change (0.73 eV) only through one of the five. Two barriers calculated as 1.1 eV were measured as 0.16 and 0.30 eV, and one calculated as −0.54 eV as 0.15 eV. HSE06, which hadn't been chosen beforehand, did better on the same five, with 0.37 eV in a value and 0.16 eV in a change. The barrier for electrons did worse than predicting no change, with a mean error of 1.2 eV on six junctions, whose values were derived from valence offsets and gaps, or from tunnelling fits that their authors call underestimates (Kim et al., 2017 and 2019; Cho et al., 2021). Alloys and the gaps are unchecked.", "properties": {"barrier for holes": {"bar": "missed, with too few cases, an error in a change of 0.43 eV, against a bar of 0.35 and 0.73 for predicting no change, and an error in a value of 0.58 eV, against a bar of 0.17", "least_change_taken_as_resolved": "0.75 eV"}}, "failed": {"barrier for electrons": "an error in a change of 0.83 eV, against a bar of 0.13 and 0.27 for predicting no change"}}, "warnings": "An alloy is one small ordered cell, the interfaces are undoped, and the atoms don't vibrate. Whether a layer could be grown, or would relax its strain, separate or take another structure, is untested. Each bulk layer keeps a centre of inversion, so a ferroelectric is calculated unpolarised. The superlattice's free planes can polarise. In five junctions with a titanate, barring their moves in the plane changed the r²SCAN line-up by up to 0.05 eV. Relaxed in the DFT code's r²SCAN, eleven alloys' lattice constants lay from 0.1% below to 0.8% above the interpolated ones, so an alloy's strains can be out by that much. Two B cations in equal amounts are in rock-salt order, whose gap may be far from a random alloy's. The layers share an AO plane at one interface and a BO₂ plane at the other, and the barriers are the mean of the two. Those planes leave no charge even where the cations' valences differ, so any electron gas is left out.", "definitions": "The barrier for electrons is the second layer's conduction edge less the first's, and that for holes is the first's valence edge less the second's. Of the four methods, the last is the result, and the only one that the check against measurements speaks of. The substrate only sets the lattice in the plane. Strain is positive under tension, against a lattice that in an alloy is interpolated linearly between calculated ones.", "barriers_from_the_first_layer_into_the_second_eV": {"r²SCAN": {"electrons": -0.391, "holes": -0.003}, "HSE06": {"electrons": -0.339, "holes": 0.003}, "dielectric-dependent hybrid": {"electrons": -0.348, "holes": -0.04}, "that hybrid with spin–orbit coupling": {"electrons": -0.346, "holes": -0.035}}, "calculated_alignment": "between straddling and staggered, as one barrier is under 0.1 eV", "layers": [{"material": "SrHf₀.₇₅Sn₀.₂₅O₃", "is_an_ordered_model_of_an_alloy": true, "strains_along_the_cell_vectors_in_the_plane_percent": [0.0, 0.0], "principal_strains_in_the_plane_percent": [0.0, 0.0], "strain_along_the_growth_percent": -0.08, "mean_bonds_A": {"Hf–O": 2.078, "Sn–O": 2.066}, "mean_B_O_B_angles_degrees": {"in the plane": 158.6, "across the plane": 158.1}, "electronic_permittivity_r2scan": 4.01, "share_of_exact_exchange": 0.249, "orbitals_of_the_edges_r2scan": {"valence": {"O 2p": 0.99}, "conduction": {"O 2s": 0.235, "O 2p": 0.12, "Hf 6s": 0.074, "Hf 5d": 0.123, "Sn 5s": 0.271, "Sr 4s": 0.01, "Sr 5s": 0.163}}, "gap_eV": {"r²SCAN": 4.946, "HSE06": 5.937, "dielectric-dependent hybrid": 6.676, "that hybrid with spin–orbit coupling": 6.666}, "structure_before_relaxing_A": {"symbols": ["O", "O", "O", "O", "O", "O", "O", "O", "O", "O", "O", "O", "Hf", "Hf", "Hf", "Sn", "Sr", "Sr", "Sr", "Sr"], "cell": [[5.766, 0.0, 0.0], [0.0, 5.766, 0.0], [0.0, 0.0, 8.154]], "positions": [[1.29735, 1.58565, -0.203859], [4.18035, 1.29735, 0.203859], [1.58565, 4.46865, -0.203859], [4.46865, 4.18035, 0.203859], [0.288287, 0.0, 2.0385], [2.594713, 2.883, 2.0385], [1.29735, 1.58565, 4.280859], [4.18035, 1.29735, 3.873141], [1.58565, 4.46865, 4.280859], [4.46865, 4.18035, 3.873141], [-0.288287, 0.0, 6.1155], [3.171287, 2.883, 6.1155], [0.0, 0.0, 0.0], [2.883, 2.883, 0.0], [0.0, 0.0, 4.077], [2.883, 2.883, 4.077], [2.883, 0.0, 2.0385], [0.0, 2.883, 2.0385], [2.883, 0.0, 6.1155], [0.0, 2.883, 6.1155]]}, "structure_after_relaxing_A": {"symbols": ["O", "O", "O", "O", "O", "O", "O", "O", "O", "O", "O", "O", "Hf", "Hf", "Hf", "Sn", "Sr", "Sr", "Sr", "Sr"], "cell": [[5.766, 0.0, 0.0], [-0.0, 5.766, 0.0], [0.002229, 0.005321, 8.147801]], "positions": [[1.241624, 1.650097, 7.864588], [4.122192, 1.239222, 0.281282], [1.646037, 4.532098, 7.866519], [4.526605, 4.121223, 0.283213], [0.385192, 0.081676, 2.038939], [2.494277, 2.960929, 2.044927], [1.286194, 1.609803, 4.367613], [4.158278, 1.286145, 3.786147], [1.609951, 4.485176, 4.361654], [4.482035, 4.161518, 3.780188], [5.383038, -0.076355, 6.108862], [3.273953, 2.810391, 6.102874], [-0.0, -0.0, 0.0], [2.883, 2.883, 0.0], [0.001115, 0.00266, 4.0739], [2.884115, 2.88566, 4.0739], [2.908001, -0.142176, 2.048768], [-0.032127, 2.745153, 2.045529], [2.860229, 0.147496, 6.099033], [0.034357, 3.026168, 6.102271]]}}, {"material": "SrZr₀.₇₅Sn₀.₂₅O₃", "is_an_ordered_model_of_an_alloy": true, "strains_along_the_cell_vectors_in_the_plane_percent": [-0.41, -0.41], "principal_strains_in_the_plane_percent": [-0.41, -0.41], "strain_along_the_growth_percent": 0.26, "mean_bonds_A": {"Zr–O": 2.092, "Sn–O": 2.067}, "mean_B_O_B_angles_degrees": {"in the plane": 156.7, "across the plane": 157.5}, "electronic_permittivity_r2scan": 4.13, "share_of_exact_exchange": 0.242, "orbitals_of_the_edges_r2scan": {"valence": {"O 2p": 0.99}, "conduction": {"O 2p": 0.023, "Zr 4d": 0.973}}, "gap_eV": {"r²SCAN": 4.551, "HSE06": 5.601, "dielectric-dependent hybrid": 6.288, "that hybrid with spin–orbit coupling": 6.285}, "structure_before_relaxing_A": {"symbols": ["O", "O", "O", "O", "O", "O", "O", "O", "O", "O", "O", "O", "Zr", "Zr", "Zr", "Sn", "Sr", "Sr", "Sr", "Sr"], "cell": [[5.766, 0.0, 0.0], [0.0, 5.766, 0.0], [0.0, 0.0, 8.208432]], "positions": [[1.29735, 1.58565, -0.205218], [4.18035, 1.29735, 0.205218], [1.58565, 4.46865, -0.205218], [4.46865, 4.18035, 0.205218], [0.28829, 0.0, 2.052108], [2.59471, 2.883, 2.052108], [1.29735, 1.58565, 4.309434], [4.18035, 1.29735, 3.898998], [1.58565, 4.46865, 4.309434], [4.46865, 4.18035, 3.898998], [-0.28829, 0.0, 6.156324], [3.17129, 2.883, 6.156324], [0.0, 0.0, 0.0], [2.883, 2.883, 0.0], [0.0, 0.0, 4.104216], [2.883, 2.883, 4.104216], [2.883, 0.0, 2.052108], [0.0, 2.883, 2.052108], [2.883, 0.0, 6.156324], [0.0, 2.883, 6.156324]]}, "structure_after_relaxing_A": {"symbols": ["O", "O", "O", "O", "O", "O", "O", "O", "O", "O", "O", "O", "Zr", "Zr", "Zr", "Sn", "Sr", "Sr", "Sr", "Sr"], "cell": [[5.766, 0.0, 0.0], [-0.0, 5.766, 0.0], [0.003376, 0.004719, 8.209542]], "positions": [[1.205145, 1.687284, 7.91234], [4.084526, 1.201849, 0.293384], [1.68485, 4.56887, 7.916158], [4.564231, 4.083435, 0.297202], [0.39956, 0.095415, 2.055593], [2.486462, 2.969784, 2.068237], [1.27759, 1.629731, 4.409494], [4.137578, 1.275802, 3.808164], [1.631798, 4.494917, 4.401378], [4.491786, 4.140988, 3.800048], [5.369817, -0.090696, 6.153949], [3.282914, 2.800936, 6.141305], [-0.0, 0.0, -0.0], [2.883, 2.883, -0.0], [0.001688, 0.00236, 4.104771], [2.884688, 2.88536, 4.104771], [2.909603, -0.158939, 2.071415], [-0.032086, 2.729334, 2.067644], [2.859773, 0.163658, 6.138127], [0.035462, 3.041385, 6.141898]]}}], "superlattice": {"thicknesses_A": {"SrHf₀.₇₅Sn₀.₂₅O₃": 22.4, "SrZr₀.₇₅Sn₀.₂₅O₃": 26.7}, "atoms_held": [1, 3, 6, 8, 11, 14, 17, 20, 23, 26, 29, 31, 34, 36, 39, 42, 45, 48, 51, 53, 56, 59, 63, 66, 70, 73, 76, 79, 82, 85, 89, 92, 95, 98, 102, 105, 108, 111, 115, 118], "structure_before_relaxing_A": {"symbols": ["O", "O", "O", "O", "O", "O", "O", "O", "O", "O", "O", "O", "O", "O", "O", "O", "O", "O", "O", "O", "O", "O", "O", "O", "O", "O", "O", "O", "O", "O", "O", "O", "O", "Hf", "Hf", "Hf", "Hf", "Hf", "Hf", "Hf", "Hf", "Sn", "Sn", "Sn", "Sr", "Sr", "Sr", "Sr", "Sr", "Sr", "Sr", "Sr", "Sr", "Sr", "Sr", "O", "O", "O", "O", "O", "O", "O", "O", "O", "O", "O", "O", "O", "O", "O", "O", "O", "O", "O", "O", "O", "O", "O", "O", "O", "O", "O", "O", "O", "O", "O", "O", "O", "O", "O", "O", "O", "O", "O", "Zr", "Zr", "Zr", "Zr", "Zr", "Zr", "Zr", "Zr", "Zr", "Zr", "Sn", "Sn", "Sn", "Sr", "Sr", "Sr", "Sr", "Sr", "Sr", "Sr", "Sr", "Sr", "Sr", "Sr", "Sr", "Sr"], "cell": [[5.766, 0.0, 0.0], [-0.0, 5.766, 0.0], [0.017102, 0.02997, 49.087464]], "positions": [[1.256497, 1.674746, 48.804251], [1.241624, 1.650097, 7.864588], [1.243853, 1.655418, 16.012389], [4.124421, 1.244543, 8.429083], [4.12665, 1.249864, 16.576884], [1.66091, 4.556747, 48.806182], [1.646037, 4.532098, 7.866519], [1.648266, 4.537419, 16.01432], [4.528834, 4.126544, 8.431014], [4.531063, 4.131865, 16.578815], [0.385192, 0.081676, 2.038939], [0.387421, 0.086997, 10.18674], [0.38965, 0.092318, 18.334541], [2.494277, 2.960929, 2.044927], [2.496506, 2.96625, 10.192728], [2.498735, 2.971571, 18.340529], [1.286194, 1.609803, 4.367613], [1.288423, 1.615124, 12.515414], [1.290652, 1.620445, 20.663215], [4.158278, 1.286145, 3.786147], [4.160507, 1.291466, 11.933948], [4.162736, 1.296787, 20.081749], [1.609951, 4.485176, 4.361654], [1.61218, 4.490497, 12.509455], [1.614409, 4.495818, 20.657256], [4.482035, 4.161518, 3.780188], [4.484264, 4.166839, 11.927989], [4.486493, 4.17216, 20.07579], [5.383038, 5.689645, 6.108862], [5.385267, 5.694966, 14.256663], [3.273953, 2.810391, 6.102874], [3.276182, 2.815712, 14.250675], [3.278411, 2.821033, 22.398476], [-0.0, 0.0, 0.0], [5.768229, 0.005321, 8.147801], [5.770458, 0.010642, 16.295602], [2.885229, 2.888321, 8.147801], [2.887458, 2.893642, 16.295602], [5.767115, 0.00266, 4.0739], [5.769344, 0.007981, 12.221701], [5.771573, 0.013302, 20.369502], [2.884115, 2.88566, 4.0739], [2.886344, 2.890981, 12.221701], [2.888573, 2.896302, 20.369502], [2.908001, 5.623824, 2.048768], [2.91023, 5.629145, 10.196569], [2.912459, 5.634466, 18.34437], [5.733873, 2.745153, 2.045529], [5.736102, 2.750474, 10.19333], [5.738331, 2.755795, 18.341131], [2.860229, 0.147496, 6.099033], [2.862458, 0.152817, 14.246834], [0.034357, 3.026168, 6.102271], [0.036586, 3.031489, 14.250072], [0.038815, 3.03681, 22.397873], [1.208743, 1.698377, 24.161636], [1.212119, 1.703096, 32.371178], [1.215495, 1.707815, 40.58072], [4.0915, 1.217661, 24.752222], [4.094876, 1.22238, 32.961764], [4.098252, 1.227099, 41.171306], [4.084526, 1.201849, 0.293384], [1.688448, 4.579963, 24.165454], [1.691824, 4.584682, 32.374996], [1.6952, 4.589401, 40.584538], [4.571205, 4.099247, 24.75604], [4.574581, 4.103966, 32.965582], [4.577957, 4.108685, 41.175124], [4.564231, 4.083435, 0.297202], [0.406534, 0.111227, 26.514431], [0.40991, 0.115946, 34.723973], [0.413286, 0.120665, 42.933515], [2.493436, 2.985596, 26.527075], [2.496812, 2.990315, 34.736617], [2.500188, 2.995034, 42.946159], [1.284564, 1.645543, 28.868332], [1.28794, 1.650262, 37.077874], [1.291316, 1.654981, 45.287416], [4.144552, 1.291614, 28.267002], [4.147928, 1.296333, 36.476544], [4.151304, 1.301052, 44.686086], [1.638772, 4.510729, 28.860216], [1.642148, 4.515448, 37.069758], [1.645524, 4.520167, 45.2793], [4.49876, 4.1568, 28.258886], [4.502136, 4.161519, 36.468428], [4.505512, 4.166238, 44.67797], [5.373415, 5.686397, 22.403245], [5.376791, 5.691116, 30.612787], [5.380167, 5.695835, 38.822329], [5.383543, 5.700554, 47.031871], [3.289888, 2.816748, 30.600143], [3.293264, 2.821467, 38.809685], [3.29664, 2.826186, 47.019227], [5.772974, 0.015812, 24.458838], [5.77635, 0.020531, 32.66838], [5.779726, 0.02525, 40.877922], [2.889974, 2.898812, 24.458838], [2.89335, 2.903531, 32.66838], [2.896726, 2.90825, 40.877922], [2.883, 2.883, -0.0], [5.774662, 0.018172, 28.563609], [5.778038, 0.022891, 36.773151], [5.781414, 0.02761, 44.982693], [2.891662, 2.901172, 28.563609], [2.895038, 2.905891, 36.773151], [2.898414, 2.91061, 44.982693], [2.916577, 5.622873, 26.530253], [2.919953, 5.627592, 34.739795], [2.923329, 5.632311, 42.949337], [5.740888, 2.745146, 26.526482], [5.744264, 2.749865, 34.736024], [5.74764, 2.754584, 42.945566], [2.863371, 0.174751, 22.387423], [2.866747, 0.17947, 30.596965], [2.870123, 0.184189, 38.806507], [2.873499, 0.188908, 47.016049], [0.042436, 3.057197, 30.600736], [0.045812, 3.061916, 38.810278], [0.049188, 3.066635, 47.01982]]}, "structure_after_relaxing_A": {"symbols": ["O", "O", "O", "O", "O", "O", "O", "O", "O", "O", "O", "O", "O", "O", "O", "O", "O", "O", "O", "O", "O", "O", "O", "O", "O", "O", "O", "O", "O", "O", "O", "O", "O", "Hf", "Hf", "Hf", "Hf", "Hf", "Hf", "Hf", "Hf", "Sn", "Sn", "Sn", "Sr", "Sr", "Sr", "Sr", "Sr", "Sr", "Sr", "Sr", "Sr", "Sr", "Sr", "O", "O", "O", "O", "O", "O", "O", "O", "O", "O", "O", "O", "O", "O", "O", "O", "O", "O", "O", "O", "O", "O", "O", "O", "O", "O", "O", "O", "O", "O", "O", "O", "O", "O", "O", "O", "O", "O", "O", "Zr", "Zr", "Zr", "Zr", "Zr", "Zr", "Zr", "Zr", "Zr", "Zr", "Sn", "Sn", "Sn", "Sr", "Sr", "Sr", "Sr", "Sr", "Sr", "Sr", "Sr", "Sr", "Sr", "Sr", "Sr", "Sr"], "cell": [[5.766, 0.0, 0.0], [0.0, 5.766, 0.0], [0.017102, 0.02997, 49.087464]], "positions": [[1.230669, 1.689131, 48.787443], [1.241624, 1.650097, 7.864588], [1.244127, 1.655206, 16.01092], [4.124421, 1.244543, 8.429083], [4.127105, 1.25059, 16.576399], [1.674944, 4.581644, 48.788756], [1.646037, 4.532098, 7.866519], [1.647835, 4.536929, 16.012557], [4.528834, 4.126544, 8.431014], [4.530426, 4.132593, 16.578249], [0.386542, 0.084211, 2.03463], [0.387421, 0.086997, 10.18674], [0.391671, 0.09283, 18.332578], [2.492716, 2.96413, 2.049358], [2.496506, 2.96625, 10.192728], [2.496944, 2.972191, 18.339568], [1.286038, 1.608665, 4.369228], [1.288423, 1.615124, 12.515414], [1.289253, 1.622535, 20.663395], [4.158033, 1.284648, 3.785508], [4.160507, 1.291466, 11.933948], [4.163371, 1.298347, 20.077102], [1.610335, 4.485618, 4.363932], [1.61218, 4.490497, 12.509455], [1.615035, 4.498, 20.657442], [4.483671, 4.159926, 3.780119], [4.484264, 4.166839, 11.927989], [4.486238, 4.1741, 20.069685], [5.382794, 5.688904, 6.108407], [5.385267, 5.694966, 14.256663], [3.274987, 2.809427, 6.103181], [3.276182, 2.815712, 14.250675], [3.281406, 2.815209, 22.397084], [-0.000768, 0.002805, -0.007553], [5.768229, 0.005321, 8.147801], [5.770713, 0.010748, 16.294728], [2.885229, 2.888321, 8.147801], [2.887169, 2.893745, 16.295188], [5.767556, 0.001801, 4.07306], [5.769344, 0.007981, 12.221701], [5.771522, 0.015243, 20.366828], [2.88416, 2.885094, 4.075657], [2.886344, 2.890981, 12.221701], [2.889121, 2.897989, 20.368291], [2.907799, 5.620091, 2.052103], [2.91023, 5.629145, 10.196569], [2.913212, 5.634381, 18.342378], [5.734463, 2.740718, 2.048427], [5.736102, 2.750474, 10.19333], [5.737926, 2.756011, 18.338631], [2.860358, 0.147369, 6.099529], [2.862458, 0.152817, 14.246834], [0.034745, 3.026269, 6.102492], [0.036586, 3.031489, 14.250072], [0.037516, 3.047938, 22.391531], [1.204974, 1.701153, 24.168186], [1.212119, 1.703096, 32.371178], [1.214942, 1.707704, 40.580896], [4.088072, 1.214563, 24.751066], [4.094876, 1.22238, 32.961764], [4.097462, 1.226407, 41.170925], [4.107456, 1.214303, 0.275753], [1.689933, 4.581689, 24.17142], [1.691824, 4.584682, 32.374996], [1.695407, 4.589558, 40.584541], [4.572067, 4.097547, 24.754863], [4.574581, 4.103966, 32.965582], [4.578333, 4.10776, 41.174805], [4.553198, 4.104843, 0.27767], [0.405108, 0.111084, 26.514874], [0.40991, 0.115946, 34.723973], [0.411823, 0.120042, 42.935014], [2.494052, 2.985064, 26.529944], [2.496812, 2.990315, 34.736617], [2.4998, 2.994587, 42.944825], [1.284358, 1.645684, 28.869191], [1.28794, 1.650262, 37.077874], [1.28999, 1.65496, 45.286216], [4.144273, 1.291544, 28.268241], [4.147928, 1.296333, 36.476544], [4.149401, 1.299393, 44.68721], [1.638951, 4.510901, 28.861188], [1.642148, 4.515448, 37.069758], [1.644678, 4.51953, 45.27827], [4.498888, 4.156552, 28.260135], [4.502136, 4.161519, 36.468428], [4.505017, 4.165713, 44.680429], [5.380766, 5.691367, 22.401422], [5.37627, 5.690982, 30.613124], [5.380167, 5.695835, 38.822329], [5.388932, 5.70552, 47.037906], [3.290333, 2.816754, 30.600957], [3.293264, 2.821467, 38.809685], [3.294031, 2.828578, 47.013579], [5.772979, 0.015313, 24.458797], [5.77635, 0.020531, 32.66838], [5.779639, 0.02485, 40.878987], [2.888124, 2.89756, 24.464199], [2.89335, 2.903531, 32.66838], [2.896635, 2.907919, 40.877192], [2.884812, 2.886098, -0.014283], [5.774335, 0.018212, 28.564274], [5.778038, 0.022891, 36.773151], [5.780371, 0.026986, 44.98603], [2.891925, 2.901193, 28.565545], [2.895038, 2.905891, 36.773151], [2.896809, 2.909759, 44.979656], [2.915518, 5.622717, 26.531125], [2.919953, 5.627592, 34.739795], [2.922271, 5.632226, 42.949495], [5.740885, 2.744888, 26.526895], [5.744264, 2.749865, 34.736024], [5.746816, 2.753974, 42.946336], [2.865571, 0.168077, 22.389214], [2.866769, 0.179599, 30.597573], [2.870123, 0.184189, 38.806507], [2.87286, 0.184781, 47.018547], [0.042643, 3.057506, 30.601398], [0.045812, 3.061916, 38.810278], [0.049799, 3.063873, 47.024378]]}}, "run_times": ["r²SCAN relaxation of a strained layer in the DFT code, 4 runs (20 atoms): 73 to 140 s each on 16 vCPUs (Intel Xeon).", "r²SCAN bands and permittivity of a strained layer in the DFT code, 2 runs (20 atoms): 164 to 249 s each on 16 vCPUs (Intel Xeon).", "r²SCAN, HSE06, dielectric-dependent hybrid and spin–orbit levels of a strained layer in the DFT code, 2 runs (20 atoms): 283 to 358 s each on 16 vCPUs (Intel Xeon).", "r²SCAN relaxation of the superlattice (120 atoms): 254 s on 16 vCPUs (Intel Xeon)."]}